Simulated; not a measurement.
{"formula": "YNiSi3", "space_group": "Cmmm", "property": "relaxed structure and ground state", "method": {"name": "LDA", "program": "dft", "in_general": "The crystal is relaxed with density functional theory in a plane-wave PAW code, using LDA, the local density approximation, with spin. DFT starts from a learned potential's guess (PET-MAD or PET-OMat) where that lies near the starting structure, and from the starting structure too where the guess goes far. A few collinear magnetic orders are tried wherever a moment survives, and the relaxation keeps the starting symmetry unless such an order lowers it. All this is at 0 K, for perfectly ordered crystals, without zero-point energy, spin–orbit coupling, a Hubbard U or long-range dispersion forces.", "caveats": ["Its PAW files were made for PBE, and in tests two programs' LDA formation energies typically differed by 0.01 eV per atom, and by 0.02 in oxides."]}, "structure": {"cell": {"a": 3.871, "b": 20.706, "c": 3.889}, "sites": [["Y", "4i", 0, 0.1691, 0], ["Ni", "4j", 0, 0.3898, 0.5], ["Si", "4i", 0, 0.4435, 0], ["Si", "4j", 0, 0.0565, 0.5], ["Si", "4j", 0, 0.2825, 0.5]], "relaxed_in": "LDA", "starting_structure": "a calculated one from the Materials Project", "before_relaxation": {"space_group": "Cmmm", "cell": {"a": 3.916, "b": 20.938, "c": 3.96}, "sites": [["Y", "4i", 0, 0.1688, 0], ["Ni", "4j", 0, 0.3902, 0.5], ["Si", "4i", 0, 0.4438, 0], ["Si", "4j", 0, 0.0562, 0.5], ["Si", "4j", 0, 0.2825, 0.5]]}}, "values": {"volume_Å3_per_atom": 15.59, "density_g_per_cm3": 4.94, "formation_energy_eV_per_atom": -0.803, "band_gap_eV": 0.0, "magnetic_order": "none"}, "notes_on_the_results": {"notes": ["Relaxed YNiSi₃: space group Cmmm, 10 atoms in the primitive cell, 15.59 Å³ per atom, 4.94 g/cm³", "Neighbours: Y has 10 Si at 2.92 to 3.05 Å and 4 Ni at 3.00 Å. Ni has 5 Si (1 at 2.22, 2 at 2.23 and 2 at 2.24 Å) and 4 Y at 3.00 Å. Si1 has 2 Ni at 2.24 Å, 1 Si at 2.34 Å and 2 Y at 3.03 Å [4 more Si at 2.74 Å]. Si2 has 2 Ni at 2.23 Å, 1 Si at 2.34 Å and 2 Y at 3.04 Å [4 more Si at 2.74 Å]. Si3 has 1 Ni at 2.22 Å, 2 Si at 2.36 Å and 6 Y (4 at 2.92 and 2 at 3.05 Å). The shortest Y–Y distance is 3.87 Å and Ni–Ni 3.87 Å.", "Formation energy: −0.803 eV per atom, from hcp Y (space group P6_3/mmc), ferromagnetic fcc Ni (space group Fm-3m) and Si (space group Fd-3m).", "Magnetism: no moments. No lower state came from starting with parallel spins.", "Band gap (LDA): none, so it is a metal. The density of states at the Fermi level, averaged over about 0.1 eV, is 0.23 per eV per atom."]}, "run_times": {"this_calculation": ["LDA single point, 5 runs (10 atoms): from 5 s (60 k-points, spin-polarised) to 15 s (640 k-points) on 4 vCPUs (AMD EPYC), summing to 46 s.", "LDA relaxation (10 atoms, 240 k-points, 5 steps): 16 s on 4 vCPUs (AMD EPYC).", "LDA relaxation (10 atoms, 640 k-points, 4 steps): 9 s on 16 vCPUs (AMD EPYC).", "LDA single point with band energies (10 atoms, 280 k-points, bands at 270 k-points): 8 s on 16 vCPUs (AMD EPYC).", "Together these used 8.7 vCPU-minutes."]}}